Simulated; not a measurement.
{"formula": "Na2In2TeS6", "space_group": "C2/m", "property": "spin–orbit splittings at the band edges", "method": {"name": "r²SCAN with spin–orbit coupling", "program": "dft", "known_error": "In our tests on 11 semiconductors with no atom heavier than tellurium, r²SCAN's split-off energies were typically 5% under the measured ones (in Carrier and Wei, arXiv:cond-mat/0403409), while its gaps are usually too narrow, and its spin splittings have had only one test against measurement (Sakano et al., arXiv:1205.3005)."}, "notes": ["The bands, and so the gap, were made self-consistent with spin–orbit coupling, with no atom moved.", "The crystal has an inversion, which with time reversal keeps every level twofold, so no band's spins are split.", "Coordinates of k are in the reciprocal axes of the conventional cell.", "The remaining notes are on the crystal's structure and ground state.", "The gap in r²SCAN is typically 20 to 30% too narrow, by our tests."], "structure": {"cell": {"a": 6.607, "b": 11.413, "c": 7.135, "beta": 107.73}, "sites": [["Na", "4g", 0, 0.164, 0], ["In", "4h", 0, 0.3322, 0.5], ["Te", "2c", 0, 0, 0.5], ["S", "4i", 0.2659, 0, 0.2826], ["S", "8j", 0.2368, 0.1694, 0.7194]], "relaxed_in": "r²SCAN", "starting_structure": "a calculated one from the Alexandria database"}, "values": {"r²SCAN_gap_without_the_coupling_eV": 1.78, "r²SCAN_gap_with_the_coupling_eV": 1.73, "valence_top_at": "near k = (0.22, 0.2, 0.2)", "conduction_bottom_at": "near k = (0.6, 0, −0.58)", "valence_spin_splitting_meV": 0, "valence_spin_splitting_coefficient_α_eV_Å": 0, "conduction_spin_splitting_meV": 0, "conduction_spin_splitting_coefficient_α_eV_Å": 0}, "ground_state": {"method": "r²SCAN", "program": "dft", "energy_above_hull_meV_per_atom": 32, "magnetic_order": "none"}, "notes_on_the_results": {"notes": ["Without the coupling, neither edge is a threefold level that lies clear of the other bands, so no split-off energy is given."]}, "run_times": {"this_property": ["r²SCAN+SOC single point with band energies (11 atoms, 32 k-points, with a search for the band edges over many further k-points): 18 s on 16 vCPUs (Intel Xeon)."]}}